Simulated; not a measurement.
{"formula": "GaAl3N4", "space_group": "P-43m", "property": "point defect", "of": {"defect": "C on N's site"}, "method": {"name": "r²SCAN supercell at one k-point, searched from several starting structures in PBEsol, corrected for its size, and set against HSE06's band edges", "program": "VASP 6.6.1, with our DFT code for the band edges and the permittivity, our DFT code for the search for higher spins, and pydefect 0.10.1 for the correction", "known_error": "Twenty-four acceptors' levels were 0.26 eV from measured ones on average, and mostly too deep, and localised holes were up to 0.8 eV too deep; formation energies were 0.5 eV off for Schottky and Frenkel pairs, nearly all in halides, and a like calculation of neutral oxygen vacancies was 0.8 eV off."}, "notes": ["Aligned by the mean electrostatic potential, HSE06's valence-band top lies 0.65 eV below r²SCAN's, and its conduction-band bottom 0.01 eV below r²SCAN's, whose gap is 4.00 eV with the supercell's settings. Unless it is said below, a deep level stays put while those edges move, so its depth changes by that edge's shift.", "N₂ is taken as no richer than at 1000 K and 1 bar, and all else is at 0 K.", "The remaining notes are on the crystal's structure and ground state.", "The gap in r²SCAN is typically 20 to 30% too narrow, by our tests."], "caution": "Some of these results are doubtful; see the notes after them.", "structure": {"cell": {"a": 4.401}, "sites": [["Ga", "1a", 0, 0, 0], ["Al", "3c", 0, 0.5, 0.5], ["N", "4e", 0.2555, 0.2555, 0.2555]], "relaxed_in": "r²SCAN", "starting_structure": "a calculated one from the Open Quantum Materials Database"}, "values": {"host_band_gap_eV": 4.63, "stable_charges": null, "transition_levels": [{"charges": "+3/+1", "above_valence_band_eV": null, "below_conduction_band_eV": null}, {"charges": "+1/0", "above_valence_band_eV": null, "below_conduction_band_eV": null}, {"charges": "0/-1", "above_valence_band_eV": 1.86, "below_conduction_band_eV": 2.77, "kind": "hole localised at the defect"}], "formation_energy_with_fermi_level_at_valence_band_top_eV": {"+3": null, "+2": null, "+1": null, "0": 3.44, "-1": 5.3}, "formation_energy_with_fermi_level_in_mid_gap_eV": 2.99, "growth_for_these_energies": {"favours_the_defect": "most", "chemical_potentials_from_elements_at_0_K_eV": {"C": 0.0, "N": -1.31}, "in_equilibrium_with": ["the phases into which the crystal would decompose, in its place", "elemental C", "elemental Ga", "solid AlN from the Materials Project"]}, "unpaired_electrons": {"+3": null, "+1": null, "0": 1, "-1": 0}}, "ground_state": {"method": "r²SCAN", "program": "our DFT code", "energy_above_hull_meV_per_atom": 20, "magnetic_order": "none"}, "notes_on_the_results": {"notes": ["Charges from +3 to −1 were calculated, in a supercell of 72 atoms whose images lie 9.8 Å apart. There, at one mean-value k-point, away from Γ, VASP relaxed 14 defect structures with PBEsol, and then, with r²SCAN, the best at each charge that the defect held. A relaxation stops, often at its first step in the second functional, once it is predicted to gain under 4 meV more in the first or 8 meV in the second, and that gain is counted. One that runs out of steps may have up to 50 meV left. The size correction (after Kumagai and Oba) uses a static permittivity of 8.4.", "The level (+1/0) isn't settled, since if the localised hole comes out too deep, it comes out too near the valence band. At the level (0/−1) the hole is localised on a single C (one with 3 Al and 1 Ga neighbours). Its energy is taken from the orbital that it empties, in the distorted cell with that orbital filled, since r²SCAN would spread it out, and moves with the valence-band top from r²SCAN to HSE06. In our tests holes that spread this far over their neighbours came out 0.2 to 0.3 eV too deep in a cell of the usual size.", "At a charge of −1, it has 3 Al at 1.90 Å and 1 Ga at 1.91 Å, where N had 3 Al at 1.89 Å and 1 Ga at 1.95 Å. At a charge of +1, with two unpaired electrons and 46% of the atoms' spin on one C, it has 3 Al at 1.99 to 2.07 Å and 1 Ga at 2.07 Å, where N had 3 Al at 1.89 Å and 1 Ga at 1.95 Å. At a charge of +3, with two unpaired electrons and 51% of the atoms' spin on one C, it has 1 N at 1.41 Å and 1 Al at 2.00 Å, where N had 3 Al at 1.89 Å and 1 Ga at 1.95 Å (of which 1 Ga is now 3.23 Å away and 2 Al are now 2.13 Å away), and lies 1.0 Å off the site, and one N atom has moved 0.7 Å towards the defect's site. At a charge of 0 the defect has the localised hole. 43% of its orbital is on one C, with 11% on one Ga nearby. The C's 3 bonds to Al, of 1.90 Å, lengthen by 0.06 Å, and its bond to Ga, of 1.91 Å, lengthens by 0.06 Å.", "These energies put the crystal 20 meV per atom above its competing phases of other formulas, which is within the functional's error, so it is taken as level with them, which narrows the chemical potentials' range or fixes them.", "Where a closed shell's last filled and first empty orbitals lay close in energy and were at least partly localised, our DFT code relaxed it in r²SCAN both without spin and as a triplet. For the charge of +3, where they lay 0.40 eV apart, the triplet was then relaxed in VASP too, and there it lies 0.56 eV lower than the closed shell, and so takes its place. No state with opposed spins and no net moment was sought.", "The following capture's numbers are only for information, and aren't settled, since the carrier is loosely trapped, and in GaN such a one's emission came out 0.8 eV too low. At a charge of 0 the defect can capture an electron from the conduction-band bottom, which frees 2.77 eV. The atoms then move, by 1.2 amu^½ Å in mass-weighted distance, and give 0.63 eV to phonons, so the emission peaks at 2.14 eV. Of that relaxation, 0.21 eV is the correction for the cell's size, mostly for the ions' polarisation beyond it. The motion and its forces are only those within the cell. By the forces that set off that motion, the phonons' mean energy is 73 meV, and so the Huang–Rhys factor is 8.6. That makes the band 0.51 eV wide at half its height in the cold, and 0.54 eV at 300 K. The two states' parabolas cross 1.8 eV up, which is the classical barrier to capture without light. Any error in HSE06's gap passes into these energies.", "This method gives each carrier all of its band edge's move from r²SCAN to HSE06, or none of it, though a carrier may really take a part. Carriers that several atoms near the defect share are given none, which may leave the calculated state too low at a charge of +3, +2 and +1. So the energy at a charge of +1 turns on that, and isn't settled. That leaves the list of stable charges and the levels (+3/+1) and (+1/0) unsettled.", "The size correction reaches 1.9 eV, so the energy at a charge of +3 is less sure. Each charge's spin was chosen in PBEsol, unless a triplet was run as above, and at a k-point that splits degenerate levels, so a higher one may be the true one. Only the nearest neighbours are listed, so longer bonds may be left out. HSE06 often makes so wide a gap too narrow, by a few tenths of an eV or, in the widest, by over 2 eV, so levels may lie further from one edge or both than is given, and one just inside the true gap may be missed. The edges' error also passes into the formation energies of charged states, and of those with a shallow or localised carrier.", "At one or more charges, the potentials at the distant atoms, on which the correction for the supercell's size is aligned, disagree among themselves. So that correction is unusually uncertain there, and the values that it's likeliest to spoil aren't given.", "With two or more holes, this defect may have a lower structure than the search found, since the atoms around it can then bond or move in more ways than were tried. So the values that this is likeliest to change aren't given, and the others are for the structures that were found.", "The remaining notes are on the crystal's structure and ground state.", "Another structure of this formula, one from Alexandria in space group Pmn2_1, lies 18 meV per atom below the crystal."]}, "run_times": {"this_property": ["Our DFT code, r²SCAN single point (8 atoms, 5×5×5 k-mesh): 5 s on 4 vCPUs (AMD EPYC).", "Our DFT code, HSE06 single point with band energies (8 atoms, 54 k-points, bands at 1 k-point): 8 s on 16 vCPUs (AMD EPYC).", "Our DFT code, r²SCAN single point with band energies (8 atoms, 256 k-points, bands at 4 k-points): 6 s on 4 vCPUs (AMD EPYC).", "Our DFT code, r²SCAN DFPT Γ-point phonons, permittivity and Born charges with their ground state (8 atoms, 5×5×5 k-mesh, further k-points of its own for the field's response): 20 s on 4 vCPUs (AMD EPYC).", "pydefect, finite-size charge corrections, 26 runs: 2 to 4 s each on 4 vCPUs, summing to 82 s.", "Our DFT code, r²SCAN relaxation of a supercell's atoms, to compare its spins, 2 runs (72 atoms, 1 k-point): 30 s (2 steps) and 2.1 min (spin-polarised, 4 steps) on 4 vCPUs (Intel Xeon).", "Its runs, timed or not, include those on the perfect crystal, and any on an element, but not those behind its hull of competing phases."]}}